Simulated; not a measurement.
{"formula": "CaMnRuAs2", "space_group": "I-4m2", "property": "band gap", "method": {"name": "HSE06, without phonons or spin–orbit coupling", "program": "dft", "known_error": "In our tests HSE06 closed several narrow gaps, of up to 0.3 eV, and an optical one of 0.75 eV. A zero can also be false where the real crystal has a lower symmetry."}, "notes": ["The run keeps the crystal's symmetry, so it could miss a gap that needs orbitals or charges to order.", "The remaining notes are on the crystal's structure and ground state.", "r²SCAN can give a metal moments that are too large, or that the real one lacks, and can choose the wrong order."], "caution": "The crystal's structure or ground state is in some doubt; see the notes after the results.", "values": {"band_gap_eV": 0.0}, "structure": {"cell": {"a": 3.974, "c": 11.78}, "sites": [["Ca", "2a", 0, 0, 0], ["Mn", "2c", 0, 0.5, 0.25], ["Ru", "2d", 0, 0.5, 0.75], ["As", "4e", 0, 0, 0.3734]], "relaxed_in": "r²SCAN", "starting_structure": "a calculated one from the Alexandria database"}, "ground_state": {"method": "r²SCAN", "program": "dft", "energy_above_hull_meV_per_atom": 128, "band_gap_eV": 0.0, "magnetic_order": "antiferromagnetic"}, "notes_on_the_results": {"notes": ["The remaining notes are on the crystal's structure and ground state.", "In its magnetic order, a distortion strains the crystal by up to 0.3% and shifts atoms by up to 0.02 Å, which is averaged out in the structure that is given."]}, "run_times": {"this_property": ["HSE06 single point with band energies (10 atoms, 100 k-points, bands at 7 k-points, spin-polarised): 2.0 min on 16 vCPUs (AMD EPYC).", "HSE06 single point (10 atoms, 100 k-points, spin-polarised): 86 s on 16 vCPUs (AMD EPYC).", "Together these used 55 vCPU-minutes."]}}